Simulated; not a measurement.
{"step": "Al(C2H5)(Cp)* → Al(Cp)* + C2H5*", "abbreviations": {"Cp": "cyclopentadienyl, C5H5"}, "face": "η₂-CuAl(001)", "about": "Part of a network of reactions for the thermal atomic layer deposition of CuAl on itself. The slab was cut from the crystal at rev-vdW-DF2's lattice (a = 12.064, b = 4.085, c = 6.914 Å), and is 11.3 Å thick, with its lowest 70% of atoms held and Al and Cu outermost. That cell is monoclinic, with β = 124.9°. In rev-vdW-DF2 it had the lowest surface energy of 43 endings of 6 low-index faces that aren't polar, each in its smallest cell, at chemical potentials midway between those of the film's equilibria with its two neighbouring solids. In rev-vdW-DF2's tests of this slab with Cl, CO and an adatom, a finer k-mesh than the energies' moved an energy of adsorption by up to 0.02 eV (1.6%), a wider cell (where the site was the same) by 0.01 eV (1.1%), and more held layers by 0.05 eV (3.6%), where the percentages are of those energies' mean size. The film is taken to be this form of the crystal, though it may grow in another, or be amorphous.", "method": "Plane-wave PAW DFT in our DFT code. rev-vdW-DF2 made the structures and vibrations, from starts that learned potentials proposed, and r²SCAN+rVV10, optB88-vdW and RPBE are single points on those structures. optB88-vdW is close kin to rev-vdW-DF2, so their agreement shows little, and RPBE has no dispersion, so it binds large fragments too weakly. A star marks what is adsorbed. Each fragment is alone in its cell on a clean face, where a film that grows is crowded and rough. Energies are electronic, with no zero-point energy unless they say so. The slab is Al60Cu55, with its lowest 80 atoms held, in a cell of 1.23 nm² by 30 Å, with a dipole correction. Its k-mesh is 2×2 shifted for structures and 3×3 shifted for energies, which are extrapolated from a Gaussian smearing of 0.2 eV. Each energy had a search for lower electronic states. rev-vdW-DF2's also tested for a magnet, and the other methods have spin only where it found one. Wavenumbers are with the slab held still, so by the reduced mass the stretch of a bond to one of its atoms is too low, by up to about half where that atom is much the lighter. Reactants and products are each at their lowest found, and apart, from runs that aren't among those timed here. Atoms count as bonded within 1.22 times the sum of their covalent radii plus 0.1 Å, and hollows of different stacking aren't told apart.", "search": "The learned potential PET-MAD began 18 scans and 40 guesses with the bonds half made, and refined the lowest, which it also tried at 24 other places. Another learned potential climbed from 32 copies of the lowest tops. DFT tried 4 of the lowest paths, and a lower one may exist. Moves between sites and conformers are taken to be faster than the step. One calculator jumped between all these structures, which is the likely cause of any warning on its trajectory's energy.", "known_errors": ["Against 15 barriers of small molecules on Ru, Rh, Ir and NiAl, derived from measurements (three are those of functionals that match molecular beams, one of them RPBE), the mean absolute error was 0.41 eV (46% of the mean size) in rev-vdW-DF2, 0.50 (55%) in r²SCAN+rVV10, 0.35 (39%) in optB88-vdW and 0.16 (18%) in RPBE. On average rev-vdW-DF2 put the 7 from the gas 0.56 eV (77%) too low, the 5 splittings on the surface 0.29 eV (31%) too low and the 3 recombinations 0.28 eV (22%) too high. In rev-vdW-DF2, 29 differences between them of over 0.2 eV (0.87 on average) were 58% off, and 86% had the right sign. So rev-vdW-DF2 missed our pass mark (0.2 eV and 25%, with differences under 50% off and 85% right in sign). RPBE met it. Trends between faces are barely tested. No measured case had a halogen, a precursor or a large ligand, or was on Mo or a silicide.", "In all 26 whole reactions that were checked against tabulated enthalpies (of metal halides, carbonyls and RuO₄), all four methods put the way from the gaseous precursor to the film too far uphill, by a mean 1.6 to 1.9 eV a molecule (47% to 57% of the mean size). Their spread doesn't show this error, and how it's shared among the steps is unknown.", "A random 162 steps were searched again on PET-MAD alone, about three times as hard and from another seed. In rev-vdW-DF2 its top was over 0.1 eV lower (about 14% of a typical barrier) in 24, and that much higher in 11. Only 10 of the lower ones were converged saddles that lead to the products, and those were at most 0.5 eV lower.", "As a test of the program alone, VASP made r²SCAN+rVV10 single points on the same structures for 1099 steps of smaller fragments without spin. Its barriers differed from our DFT code's by a mean 0.004 eV (0.6% of their mean size), and by at most 0.03."], "outcome": "The top is a saddle that was converged on DFT's forces, with a negative curvature along its mode. DFT relaxations from its two sides gave the structures before and after it. Those could stop at 0.05 eV/Å, so either may be a shelf and no true minimum.", "top_above_the_reactants_eV": {"rev-vdW-DF2": 0.31, "r²SCAN+rVV10": 0.27, "optB88-vdW": 0.37, "RPBE": 0.09, "range": "0.28 eV, 108% of their mean size (0.10 eV without RPBE)"}, "reaction_energy_eV": {"rev-vdW-DF2": -0.1, "r²SCAN+rVV10": -0.02, "optB88-vdW": -0.08, "RPBE": -0.61, "range": "0.59 eV, 291% of their mean size (0.08 eV without RPBE)", "signs": "too near zero to tell"}, "rates": {"about": "By transition-state theory, at kT/h over the highest in free energy of the top and the two sides, with no tunnelling, diffusion or count of equivalent paths. Where two fragments meet, a constant is per site, and is to be multiplied by both coverages. The adsorbate's atoms vibrate harmonically on a rigid slab, with imaginary modes and those under 50 cm⁻¹ raised to that, which understates the entropy of what is loosely bound.", "°C": [200, 300, 400], "forward": {"rev-vdW-DF2_zero_point_change_to_the_top_eV": 0.02, "rev-vdW-DF2_prefactor_over_the_top_at_300_°C_per_s": "3.9e+13", "log10_rate_constant_per_s": {"rev-vdW-DF2": [10.0, 10.7, 11.2], "r²SCAN+rVV10": [10.5, 11.1, 11.5], "optB88-vdW": [9.4, 10.2, 10.7], "RPBE": [12.4, 12.6, 12.8], "range": [3.0, 2.4, 2.1], "range_without_RPBE": [1.1, 0.9, 0.8]}}, "backward": {"rev-vdW-DF2_zero_point_change_to_the_top_eV": -0.02, "rev-vdW-DF2_prefactor_over_the_top_at_300_°C_per_s": "8.2e+11", "log10_rate_constant_per_s": {"rev-vdW-DF2": [7.7, 8.4, 9.0], "r²SCAN+rVV10": [9.0, 9.5, 9.9], "optB88-vdW": [7.3, 8.1, 8.7], "RPBE": [4.6, 5.9, 6.8], "range": [4.4, 3.6, 3.1], "range_without_RPBE": [1.7, 1.4, 1.2]}}}, "in_rev-vdW-DF2": {"apart": {"Al(C2H5)(Cp)*": "Al to 2 Al and 1 Cu; C to 1 Al (×3)", "Al(Cp)*": "Al to 3 Al and 1 Cu", "C2H5*": "C to 1 Al"}, "along_the_path": {"before": {"eV_against_the_top_on_the_structures_mesh": -0.06, "parting_Al1–C2_Å": 2.15, "bonded": "Al to 3 Al and 2 Cu; C to 1 Al (×2)"}, "top": {"eV_against_the_top_on_the_structures_mesh": 0.0, "parting_Al1–C2_Å": 2.67, "bonded": "Al to 3 Al and 2 Cu; C to 1 Al"}, "after": {"eV_against_the_top_on_the_structures_mesh": -0.32, "parting_Al1–C2_Å": 3.81, "bonded": "Al to 2 Al; C to 1 Al"}}, "at_the_top": {"bonds_to_the_slab_Å": {"Al1–Al(s)": [2.58, 2.82, 2.85], "Al1–Cu(s)": [2.91, 2.97], "C2–Al(s)": [2.08]}, "own_bonds_Å": {"C2–C5": 1.52, "Al1–C9": 2.43, "Al1–C11": 2.13, "C9–C11": 1.45, "Al1–C13": 2.52, "C11–C13": 1.44, "C13–C15": 1.4, "C9–C17": 1.41, "C15–C17": 1.41}, "bader_charge_e": -0.71, "bader_charges_e": {"Al1": 0.77, "C2": -0.7, "C5": 0.02, "C9": -0.21, "C11": -0.44, "C13": -0.13, "C15": -0.06, "C17": -0.06}, "work_function_eV": {"clean": 4.09, "with_it": 3.95}, "d_band_centre_of_the_bonded_atoms_when_clean_eV": -3.59, "largest_move_of_a_slab_atom_Å": 0.43, "wavenumbers_cm-1": "49i 46 51 69 83 89 95 118 135 181 192 234 241 387 401 516 577 585 740 744 776 820 826 846 866 878 926 988 994 995 1050 1057 1112 1146 1186 1239 1323 1341 1347 1382 1416 1420 1434 1440 2866 2869 2931 2947 2964 3100 3104 3118 3123 3138", "structure_Å": "Al1 0.00 0.00 1.74; C2 -2.45 0.90 2.30; H3 -3.50 0.54 2.39; H4 -1.93 0.28 3.05; C5 -2.37 2.37 2.69; H6 -2.63 2.54 3.75; H7 -1.36 2.79 2.52; H8 -3.08 2.97 2.10; C9 1.53 -1.34 3.07; H10 1.72 -2.34 2.69; C11 0.29 -0.89 3.65; H12 -0.56 -1.53 3.90; C13 0.53 0.44 4.16; H14 -0.21 1.06 4.67; C15 1.85 0.79 3.87; H16 2.31 1.76 4.06; C17 2.47 -0.29 3.20; H18 3.49 -0.31 2.81; Cu(s) -0.30 -0.11 -1.22; Al(s) 0.91 1.86 0.21; Cu(s) -1.35 -1.95 0.05; Al(s) 1.11 -1.87 -0.06; Al(s) -2.43 0.38 0.29"}}, "run_times": ["a search for a fragment's poses with the learned potential PET-MAD (133 atoms): 1,500 s on 16 vCPUs (Intel Xeon).", "a search for a step's saddles with the learned potential PET-MAD (133 atoms): 2,397 s on 16 vCPUs (AMD EPYC).", "rev-vdW-DF2 search for a saddle and its ends in our DFT code, with the learned potential PET-MAD choosing the steps, 2 runs (133 atoms): 862 to 1,811 s each on 16 vCPUs (Intel Xeon).", "rev-vdW-DF2 relaxation of a slab in our DFT code (115 atoms): 109 s on 16 vCPUs (Intel Xeon).", "rev-vdW-DF2 single point on a slab in our DFT code, with a search for lower electronic states, 3 runs (115 to 133 atoms): 36 to 521 s each on 16 vCPUs (AMD EPYC).", "r²SCAN+rVV10 single point on a slab in our DFT code, with a search for lower electronic states, 2 runs (115 to 133 atoms): 228 to 270 s each on 16 vCPUs (AMD EPYC).", "optB88-vdW single point on a slab in our DFT code, with a search for lower electronic states, 2 runs (115 to 133 atoms): 76 to 135 s each on 16 vCPUs (AMD EPYC, Intel Xeon).", "RPBE single point on a slab in our DFT code, with a search for lower electronic states, 2 runs (115 to 133 atoms): 65 to 85 s each on 16 vCPUs (AMD EPYC).", "searches for saddles and their ends with a learned potential, and not DFT (133 atoms): 24 s on one shared H100.", "rev-vdW-DF2 force constants of an adsorbate by finite differences in our DFT code, 3 runs (133 atoms): 831 to 935 s each on 16 vCPUs (AMD EPYC)."]}